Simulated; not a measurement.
{"material": "amorphous Si₄₈Y₃₆Al₁₆ oxide", "nominal_atomic_percent": {"Al": 5.84, "O": 63.5, "Si": 17.52, "Y": 13.14}, "how_its_cells_were_made": "The learned potential PET-MAD-S 1.6 cooled 6 melts of about 100 atoms (starting temperature 3800 to 4400 K) at 85 to 97 K/ps, with its pressure corrected to DFT's, to 45% of their starting temperature, and then to 300 K in a few ps. VASP, in r²SCAN+rVV10 without spin, then relaxed each glass's atoms and volume at 0 K. Springs kept the hot anions from pairing. So fast a quench leaves more disorder than a real glass has, and the composition may really crystallise or unmix.", "cells": 6, "density": {"method": "The volume that VASP's r²SCAN+rVV10 gave after the learned potential's quench.", "known_error": "It was 4% from the measured density (root mean square) in 45 oxide glasses and dense films.", "g_per_cm3": 3.62}, "thermal_conductivity": {"method": "Calculated by the harmonic theory of Allen and Feldman, in r²SCAN+rVV10 without spin, by our plane-wave PAW DFT code. That relaxed each cell's atoms again at its volume, to 0.003 eV/Å, and found its force constants by perturbation theory, at 500 eV and Γ. They were interpolated to 4×4×4 wavevectors, with the long-ranged forces of the Born charges. A mode's diffusivity sums its couplings to the others by the heat flux, and we gave that sum's delta function a Gaussian's standard deviation of 1.3 to 1.4 meV, which is four spacings of the lower half of the modes. The modes have Bose–Einstein statistics, and the structure is frozen at every temperature. Anharmonicity, the long free paths of sound waves, any electrons' heat and a film's interfaces are left out.", "known_error": "It usually reads low, and it failed its check on films. For about 55 bulk oxide glasses at room temperature, it gave a median 0.8 of the measured value, and 0.65 to 1.1 for eight in ten. About a quarter of those were measured as diffusivities, which we multiplied by our own heat capacities. For 19 oxide and nitride films the median was 0.8 too, but that range was 0.5 to 1.6, and it predicted the changes between one laboratory's films no better than assuming none. In–Zn and In–Ga–Zn oxides read 0.45 to 0.75, and no oxide of Hf or Zr could be checked. Other temperatures are nearly unchecked, and the cold values can be much lower still, as Si₃N₄'s was at 100 K.", "numerical_tests": "In tests on three to fourteen oxide cells each, other k-points, a higher cutoff or HSE06 moved the value at 300 K by under 2%. Twice the atoms moved Al₂O₃'s by 2%, and SiO₂'s by −1 ± 8%. VASP's force constants, with our own sum, agreed within 3% in two cells.", "cautions": ["Some of these results are doubtful; see the notes after them."], "at_300_k_w_per_m_k": 0.8, "its_standard_error_over_the_cells": 0.02, "by_cell_at_300_k_w_per_m_k": {"1": 0.778, "2": 0.782, "3": 0.79, "4": 0.758, "5": 0.851, "6": 0.843}, "thermal_diffusivity_at_300_k_mm2_per_s": 0.378, "by_temperature_w_per_m_k": {"100 K": 0.414, "150 K": 0.568, "200 K": 0.673, "250 K": 0.746, "300 K": 0.8, "400 K": 0.872, "500 K": 0.916, "600 K": 0.944}, "notes_on_the_results": {"cautions": ["In cell 5, some interpolated modes away from Γ are imaginary, and are left out."]}}, "minimum_thermal_conductivity": {"method": "Cahill and Pohl's formula, for comparison, with the speeds of sound from Voigt's averages of VASP's r²SCAN+rVV10 elastic constants. For those a learned potential proposed how the ions follow a strain.", "known_error": "For about 75 oxides and nitrides, the value at 300 K was a median 1.0 times the measured one, and 0.7 to 1.6 for eight in ten. Such cells' Young's moduli average about a fifth under the measured ones, so the speeds are probably a tenth low.", "longitudinal_and_transverse_speeds_km_per_s": [6.13, 3.32], "at_300_k_w_per_m_k": 1.1, "at_high_temperature_w_per_m_k": 1.3}, "thermodynamics": {"method": "Our harmonic sums over the same r²SCAN+rVV10 modes of our DFT code, at constant volume.", "known_error": "They weren't checked against measurements. They leave out anharmonicity, expansion, the glass transition and the configurational entropy.", "heat_capacity_j_per_g_k": {"100 K": 0.221, "150 K": 0.344, "200 K": 0.443, "250 K": 0.522, "300 K": 0.585, "400 K": 0.675, "500 K": 0.733, "600 K": 0.771}, "vibrational_entropy_at_300_k_j_per_k_and_mole_of_atoms": 16.2, "zero_point_energy_mev_per_atom": 87.9}, "vibrations": {"method": "Our sums over the same harmonic r²SCAN+rVV10 modes and Allen–Feldman diffusivities of our DFT code, with the cells pooled. A participation ratio is 1 where all atoms share a mode's energy equally.", "known_error": "They weren't checked against measurements. In four cells of various glasses, VASP's wavenumbers agreed within about 5 cm⁻¹ (root mean square). So small a cell describes the lowest band poorly, and overstates a localised mode's participation ratio.", "columns": ["per cent of the modes", "their mean diffusivity in mm²/s", "per cent of the conductivity at 300 K", "their mean participation ratio at Γ", "per cent of the infrared intensity at Γ, by the Born charges of every cell"], "by_wavenumber_per_cm": {"0 to 100": [5.7, 0.798, 17.8, 0.25, 0.7], "100 to 200": [15.7, 0.52, 31.2, 0.35, 3.7], "200 to 300": [15.2, 0.377, 20.4, 0.44, 7.5], "300 to 400": [12.9, 0.291, 11.9, 0.42, 8.0], "400 to 500": [12.0, 0.273, 9.0, 0.38, 11.4], "500 to 600": [9.0, 0.229, 4.8, 0.32, 7.9], "600 to 700": [5.5, 0.149, 1.6, 0.2, 5.3], "700 to 800": [4.1, 0.1, 0.6, 0.14, 6.1], "800 to 900": [5.1, 0.097, 0.6, 0.11, 13.9], "900 to 1000": [7.8, 0.165, 1.1, 0.16, 20.4], "1000 to 1100": [5.4, 0.216, 0.8, 0.15, 10.9], "1100 to 1200": [1.7, 0.226, 0.2, 0.07, 4.3]}}, "dielectric_response": {"method": "Perturbation theory in r²SCAN+rVV10 by our DFT code, on a shifted 2×2×2 mesh, with the ions' part from the harmonic modes at Γ. One soft mode can dominate that part in a cell, so these are medians over every cell.", "known_error": "These weren't themselves checked against measurements. In 356 oxide cells both constants were a median 2% above those of a method in VASP, whose static constant erred by about 25% against measured oxides. That one was 1.6 to 1.8 times too high for five of nine films with much La or Zr, and only 0.4 to 0.6 of the four highest measured constants, those of Nb₂O₅, SrTa₂O₆, LaLuO₃ and a bismuth borate.", "electronic_dielectric_constant": 2.91, "static_dielectric_constant": 9.43, "mean_born_charges_e": {"Al": 2.81, "O": -1.9, "Si": 3.22, "Y": 3.64}}, "run_times": ["r²SCAN+rVV10 relaxation, perturbation theory with a field and Allen–Feldman sums in our DFT code, 6 runs (96 to 104 atoms): 335 to 648 s each on 16 vCPUs (AMD EPYC)."]}